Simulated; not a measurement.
{"formula": "Ni2SbTe2", "space_group": "P6_3/mmc", "property": "electron–phonon coupling and superconductivity", "method": {"name": "Harmonic phonons and their coupling to the electrons by linear response in r²SCAN, without spin–orbit coupling, and then the isotropic Eliashberg equations, with an assumed μ* of 0.13, the conventional value (arXiv:cond-mat/9604124), which we take at the phonons' root mean square energy", "program": "dft", "known_error": "In our tests on 39 superconductors it gave 0.3 to 5.5 times the measured transition temperature, and typically 1.3 times, on 20 its λ was typically 1.5 times the value inferred from experiment, and a few metals that hardly superconduct, or don't, got transitions of up to 12 K."}, "notes": ["The mesh of phonons stands for a supercell 12 Å wide. The electrons' smearing of 0.4 eV, with which the phonons were calculated, can hide a weak charge-density wave. For the sums over the Fermi surface, the phonons and their coupling were interpolated onto a much denser mesh.", "A transition temperature of zero means that none was found down to 0.1 K."], "caution": "Some of these results are doubtful; see the notes after them.", "values": {"electron_phonon_coupling_lambda": 0.32, "lambda_by_the_element_that_moves": {"Ni": 0.08, "Sb": 0.07, "Te": 0.16}, "three_lowest_branches_share_of_lambda_percent": 23, "most_strongly_coupled_share_of_the_zone_that_gives_half_of_lambda_percent": 31, "superconducting_temperature_K": 0.0, "superconducting_temperature_at_other_mu_star_K": {"0.10": 0, "0.16": 0}, "superconducting_temperature_anisotropic_K": 0.0, "sommerfeld_coefficient_with_phonon_enhancement_mJ_per_K2_per_mol_of_formula_units": 6.8, "states_of_both_spins_at_fermi_level_per_eV_per_atom": 0.44, "plasma_energy_eV": 3.4, "root_mean_square_fermi_speed_1e6_m_per_s": 0.47, "coupling_weighted_logarithmic_mean_phonon_energy_meV": 11, "coupling_weighted_root_mean_square_phonon_energy_meV": 14, "lambda_times_mean_square_phonon_energy_meV2": 67, "phonon_energy_below_which_half_of_lambda_lies_meV": 11, "highest_phonon_energy_meV": 28}, "structure": {"cell": {"a": 3.889, "c": 15.902}, "sites": [["Ni", "4e", 0, 0, 0.1675], ["Sb", "2c", "1/3", "2/3", 0.25], ["Te", "4f", "1/3", "2/3", 0.5914]], "relaxed_in": "r²SCAN+rVV10", "starting_structure": "a measured one from the Crystallography Open Database"}, "ground_state": {"method": "r²SCAN+rVV10", "program": "dft", "energy_above_hull_meV_per_atom": 0, "magnetic_order": "none"}, "notes_on_the_results": {"notes": ["The values aren't for the structure given, but for the one to which it relaxes again in r²SCAN without dispersion forces, where its volume is 4.2% larger and its cell's proportions change by 4%.", "With an eighth of the points on the mesh for the Fermi surface, λ comes out 1% lower. The full mesh's density of states is within 3% of the converged one. The phonons' own mesh wasn't refined. The phonons were calculated directly at none of the wavevectors that would double the primitive cell, so an instability there could be missed."]}, "run_times": {"this_property": ["r²SCAN single point (10 atoms, 72 k-points): 10 s on 4 vCPUs (Intel Xeon).", "r²SCAN relaxation, 2 runs (10 atoms): 13 s (300 k-points, 6 steps) and 18 s (507 k-points, 3 steps) on 16 vCPUs.", "r²SCAN DFPT electron–phonon coupling with its ground state, Boltzmann resistivity and Eliashberg equations (10 atoms, 243 k-points, 9-point q-mesh, 4,608-point fine k- and q-mesh): 27 min on 60 vCPUs (Intel Xeon).", "Together these used 27 vCPU-hours."]}}